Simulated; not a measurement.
{"formula": "MnPd5Zn4", "space_group": "P4/mmm", "property": "magnetic ground state among collinear orders", "method": {"name": "r²SCAN", "program": "dft", "known_error": "On metals of V to Ni other than oxides and halides in our tests, it told rightly whether a magnet has a net moment or is an antiferromagnet in 82 of 96, made strong magnets' net moments 14% too large on average, and gave moments to 13 of 22 that have no magnetic order. Its competing phases and elements may have used any of our builds. Put on one zero, their energies agreed within 0.13 meV per atom in nine of ten, but about one magnetic run in fifty ended in another state."}, "notes": ["The moments are spins alone, and a site's is that within a sphere whose radius is about 0.4 of its atom's shortest bond.", "Plain r²SCAN's moments in the antiferromagnetic metals that we tested were about right where the measured ones are large, but 1 to 2 μB too high where those are about 2 μB or less. Plain r²SCAN also gives moments, small or large, to many metals that have no magnetic order."], "caution": "Some of these results are doubtful; see the notes after them.", "structure": {"cell": {"a": 2.877, "c": 17.036}, "sites": [["Mn", "1a", 0, 0, 0], ["Pd", "1d", 0.5, 0.5, 0.5], ["Pd", "2h", 0.5, 0.5, 0.106], ["Pd", "2h", 0.5, 0.5, 0.3026], ["Zn", "2g", 0, 0, 0.204], ["Zn", "2g", 0, 0, 0.4013]], "relaxed_in": "r²SCAN", "starting_structure": "a calculated one from the Alexandria database"}, "values": {"magnetic_order": "antiferromagnetic", "kind_of_order_is_decided_in_this_method": true, "net_moment_μB_per_formula_unit": 0.0, "site_moments_μB": {"Mn": [4.15, -4.15]}, "list_of_orders": [{"order": "the ground state's order (spins opposed in all of the Mn–Mn pairs at 2.88 Å and all at 16.95 Å)", "energy_meV_per_magnetic_atom": -157}, {"order": "spins opposed in all of the Mn–Mn pairs at 2.88 Å and none at 16.95 Å", "energy_meV_per_magnetic_atom": -144}, {"order": "spins opposed in half of the Mn–Mn pairs at 2.88 Å and all at 16.95 Å", "energy_meV_per_magnetic_atom": -44}, {"order": "spins opposed in none of the Mn–Mn pairs at 2.88 Å and all at 16.95 Å", "energy_meV_per_magnetic_atom": -0.7}, {"order": "parallel spins", "energy_meV_per_magnetic_atom": 0}]}, "ground_state": {"method": "r²SCAN", "program": "dft", "energy_above_hull_meV_per_atom": 2}, "notes_on_the_results": {"notes": ["By their coarse meshes of k-points, the list's energies can be several meV off.", "The crystal's relaxation moved far from the starting structure.", "Spins are opposed in all of the Mn–Mn pairs at 2.88 Å and in none at 4.07 Å. The spins form alternating (111) layers, 2.0 Å apart.", "This is the lowest state found from 18 collinear starts. The list's distances and energies, per Mn, are from rougher runs with fewer k-points, on one structure close to the final one. With the two compared states relaxed and with the full k-points, this state lies 150 meV per Mn below parallel spins."]}}